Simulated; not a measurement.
{"formula": "Co2Ni", "space_group": "Pnma", "property": "magnetocrystalline anisotropy and orbital moments", "method": {"name": "r²SCAN with spin–orbit coupling, in the projected form, by second variation, summed by tetrahedra, without the spins' canting", "program": "dft", "known_error": "On 20 ferromagnetic metals in our tests, given their measured structures and orders, it had the measured easy direction for 16 and the anisotropy constant within a factor of two for 10, but another order can reverse its sign. r²SCAN has no unique form for spins that can tilt. On 60 random magnets with small cells, in the DFT code but with smearing, older PAW data and coarser k-meshes, the spin–orbit part in its multicollinear form, which we trust less, differed from the projected form's by a median of 21%, and had the other sign for 6."}, "notes": ["The anisotropy field is 2K/M, the magnetic hardness is √(K/μ₀M²), and the bound on the energy product is for a coercivity as large as that field.", "The anisotropy is for 0 K, and includes the dipolar energy. We haven't tested the orbital moments against measurements.", "An element's sites are numbered as they come in the structure.", "The remaining notes are on the crystal's structure and ground state.", "r²SCAN puts the magnetic metals Cr, Fe and Co too low in energy beside many of their compounds, so one that has been made can seem unstable, most of all where that element is among its competing phases.", "r²SCAN can give a metal moments that are too large, or that the real one lacks, and can choose the wrong order."], "values": {"anisotropy_constant_MJ_per_m3": 0.42, "anisotropy_energy_meV_per_magnetic_atom": 0.028, "easy_axis": "b", "hard_axis": "a", "direction_is_clear_of_the_k_point_error": true, "anisotropy_field_T": 0.65, "magnetic_hardness_parameter": 0.45, "bound_on_the_energy_product_kJ_per_m3": 490, "spin_magnetisation_T": 1.6, "orbital_moments_μB": {"spins along b": {"Co1": 0.077, "Co2": 0.076, "Ni": 0.045}, "spins along c": {"Co1": 0.079, "Co2": 0.076, "Ni": 0.042}}}, "structure": {"cell": {"a": 4.923, "b": 3.527, "c": 7.378}, "sites": [["Co", "4c", 0.1245, 0.25, 0.0847], ["Co", "4c", 0.1238, 0.25, 0.7532], ["Ni", "4c", 0.1234, 0.25, 0.419]], "relaxed_in": "r²SCAN", "starting_structure": "a calculated one from the Alexandria database"}, "ground_state": {"method": "r²SCAN", "program": "dft", "energy_above_hull_meV_per_atom": 23, "magnetic_order": "ferromagnetic"}, "notes_on_the_results": {"notes": ["Spin–orbit coupling is added to the collinear state by second variation. In r²SCAN the spin moments within atomic spheres are Co1 2.02, Co2 1.95, Ni 0.71 μB. The magnetic atoms are taken to be those of Co1, Co2 and Ni.", "The easiest direction is b. Spins along c cost 0.0277 meV per magnetic atom more, and along a, the hardest, 0.0371. The barrier between the first two is K = 0.42 MJ/m³, to within about 0.06 from the k-points and how they are summed.", "In meV per magnetic atom, the energy along c less that along b is made of +0.0183 from spin–orbit coupling in second variation with smearing, +0.0080 from removing the smearing and +0.0015 from the dipolar fields between the atoms (without a sample's shape). Half the change in each element's spin–orbit energy is Co −0.0094, Ni +0.0273. That splits what two elements cause together equally between them, and would add up to the first part if second order were exact.", "Orbital moments are means over a site's atoms, projected on orthogonalised (Löwdin) atomic orbitals, in second variation, and positive where parallel to the atom's spin.", "The dipolar part is summed over the spin density of the run without spin–orbit coupling. It leaves out each atom's field on itself, taking an atom to be all the points that lie nearest to it. With touching spheres as the atoms, it would be +0.0014 meV per magnetic atom, in place of +0.0015.", "In its projected form, r²SCAN sees the spin density only along the direction that is being tested, so a tilt of the spins away from that direction has no exchange field. Symmetry lets the spins cant when they lie along some of these directions. The projected form leaves out the energy of that canting, which can exceed the whole anisotropy, and reverse its sign.", "The finest k-mesh has 2,880 points. The directions' energies are summed on it by tetrahedra, which have no smearing but converge more slowly with the k-mesh. The density, the spin and orbital moments and the elements' shares have a Gaussian smearing of 0.1 eV. The PAW data and the cutoff, of 561 eV, are the defaults of the DFT code.", "The remaining notes are on the crystal's structure and ground state.", "Another structure of this formula, one from Alexandria in space group Cmcm, lies 8 meV per atom below the crystal."]}, "run_times": {"this_property": ["r²SCAN single point (12 atoms, 360 k-points, spin-polarised): 61 s on 8 vCPUs (Intel Xeon).", "NumPy and SciPy, dipolar sum over the spin density: 5 s on 8 vCPUs (Intel Xeon).", "r²SCAN single point with force-theorem magnetic anisotropy, continued from the converged state (12 atoms, 360 k-points, 2,880-point k-mesh for the non-self-consistent bands, spin-polarised): 5.1 min on 8 vCPUs (Intel Xeon).", "Together these used 50 vCPU-minutes."]}}